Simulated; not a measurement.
{"formula": "Ga3AsTe3", "space_group": "Pmn2_1", "property": "band gap", "method": {"name": "HSE06, without phonons or spin–orbit coupling, but for the values that name the coupling", "program": "dft", "known_error": "In our tests on 27 semiconductors to which it gave under 1 eV, HSE06 missed the measured gap by 0.2 eV on average."}, "notes": ["The change that spin–orbit coupling makes to the gap is from HSE06 made self-consistent with it."], "caution": "The crystal's structure or ground state is in some doubt; see the notes after the results.", "values": {"band_gap_eV": 0.73, "gap_type": "direct", "valence_top_at": "Γ", "conduction_bottom_at": "Γ", "least_direct_gap_eV": 0.73, "band_gap_with_spin_orbit_eV": 0.69, "least_direct_gap_with_spin_orbit_eV": 0.69}, "structure": {"cell": {"a": 4.104, "b": 16.534, "c": 5.875}, "sites": [["Ga", "2a", 0, 0.0555, 0], ["Ga", "2a", 0, 0.5689, 0.0201], ["Ga", "2a", 0, 0.8165, 0.0262], ["As", "2a", 0, 0.9399, 0.2608], ["Te", "2a", 0, 0.1911, 0.2392], ["Te", "2a", 0, 0.4283, 0.2334], ["Te", "2a", 0, 0.6917, 0.2842]], "relaxed_in": "r²SCAN+rVV10", "starting_structure": "a calculated one from the Alexandria database"}, "ground_state": {"method": "r²SCAN+rVV10", "program": "dft", "energy_above_hull_meV_per_atom": 17, "band_gap_eV": 0.34, "band_gap_with_spin_orbit_eV": 0.34, "magnetic_order": "none"}, "notes_on_the_results": {"notes": ["The coupling changes the ground state's gap by at most a third, and on average narrows its direct gaps by under a third of the least one, so the bands are taken not to be inverted by it.", "The remaining notes are on the crystal's structure and ground state.", "Learned potentials relaxed some other structures of this formula and put them higher, and DFT didn't calculate them, so one may still be lower."]}, "run_times": {"this_property": ["HSE06 single point with band energies (14 atoms, 50 k-points, bands at 7 k-points): 36 s on 32 vCPUs (AMD EPYC).", "HSE06 single point with band energies, 2 runs (14 atoms): 28 s (12 k-points, bands at 7 k-points) and 28 s (24 k-points, bands at 6 k-points) on 16 vCPUs (AMD EPYC).", "HSE06+SOC single point with band energies (14 atoms, 24 k-points, bands at 1 k-point): 2.4 min on 32 vCPUs (AMD EPYC).", "Together these used 1.8 vCPU-hours."]}}